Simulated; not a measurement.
{"material": "amorphous Y₄₁Zr₃₈Hf₂₁ oxide", "nominal_atomic_percent": {"Hf": 7.51, "O": 64.22, "Y": 14.67, "Zr": 13.6}, "how_its_cells_were_made": "The learned potential PET-MAD-S 1.6 cooled 6 melts of about 100 atoms (starting temperature 3900 to 4500 K) at 85 to 300 K/ps, with its pressure corrected to DFT's, to 45% of their starting temperature, and then to 300 K in a few ps. VASP, in r²SCAN+rVV10 without spin, then relaxed each glass's atoms and volume at 0 K. Springs kept the hot anions from pairing. So fast a quench leaves more disorder than a real glass has, and the composition may really crystallise or unmix.", "cell": "Number 6 of 6. One cell's values scatter about the glass's.", "atoms_in_the_cell": {"Hf": 8, "O": 66, "Y": 16, "Zr": 13}, "structure": {"method": "A learned potential's quench, last relaxed in r²SCAN+rVV10 by our DFT code.", "cubic_cell_side_angstrom": 11.039, "positions_angstrom": {"Hf": [[9.43, 0.12, 0.84], [8.7, 5.65, 8.58], [4.39, 5.22, 8.3], [10.37, 6.64, 5.8], [4.35, 8.23, 5.27], [3.07, 9.92, 7.78], [3.71, 7.95, 0.02], [7.76, 1.7, 9.32]], "O": [[4.95, 6.49, 6.72], [7.75, 7.09, 6.95], [9.56, 1.37, 10.15], [4.62, 0.07, 0.75], [0.41, 0.0, 0.06], [5.41, 9.69, 4.36], [8.4, 5.33, 10.78], [9.9, 7.19, 1.76], [1.92, 2.29, 7.6], [0.75, 0.26, 4.66], [9.86, 10.68, 8.28], [5.58, 6.89, 4.14], [10.22, 7.42, 7.69], [8.59, 3.49, 8.73], [5.66, 1.29, 9.59], [0.72, 2.89, 9.93], [1.95, 6.88, 10.78], [9.51, 1.82, 4.64], [6.58, 5.38, 8.71], [8.26, 10.99, 2.67], [6.41, 6.11, 1.32], [10.45, 1.99, 7.3], [8.38, 10.02, 5.33], [8.07, 7.45, 9.49], [2.48, 0.33, 9.49], [7.22, 2.98, 10.94], [9.28, 9.28, 11.0], [0.04, 4.43, 1.4], [2.56, 7.96, 7.85], [7.53, 8.52, 2.63], [4.21, 9.32, 9.51], [2.4, 9.33, 1.05], [4.06, 7.37, 1.81], [1.08, 5.83, 6.59], [3.29, 2.31, 0.39], [5.05, 9.12, 6.96], [10.68, 5.36, 9.33], [4.19, 1.68, 4.59], [0.09, 5.54, 4.16], [4.2, 0.57, 7.24], [7.45, 1.34, 7.41], [1.23, 10.78, 7.35], [7.15, 9.79, 8.62], [4.43, 4.39, 4.21], [6.9, 1.84, 4.95], [6.08, 1.56, 2.38], [1.78, 3.05, 4.39], [4.73, 6.59, 9.9], [9.54, 4.95, 6.73], [4.74, 3.86, 9.83], [10.77, 8.51, 4.93], [8.41, 4.02, 2.96], [9.67, 1.95, 1.74], [2.04, 1.04, 2.38], [4.37, 3.55, 7.14], [2.81, 4.87, 2.23], [2.42, 5.07, 8.84], [5.99, 8.8, 0.38], [0.29, 8.55, 9.57], [2.71, 7.41, 4.34], [7.43, 0.31, 0.1], [8.78, 6.7, 4.37], [5.18, 3.93, 1.44], [2.9, 9.77, 5.58], [6.94, 4.33, 5.74], [10.62, 9.86, 2.41]], "Y": [[8.58, 2.92, 6.38], [2.19, 5.27, 4.59], [6.36, 10.8, 6.21], [0.53, 3.91, 7.81], [6.1, 10.19, 2.36], [7.92, 7.55, 0.7], [2.44, 1.16, 5.79], [3.46, 2.74, 2.8], [1.96, 4.54, 0.12], [6.12, 7.74, 8.34], [1.5, 9.34, 3.95], [9.76, 3.51, 10.9], [10.21, 0.04, 6.14], [0.25, 1.9, 3.32], [0.35, 8.54, 0.66], [3.7, 2.12, 8.81]], "Zr": [[5.9, 10.32, 10.13], [1.13, 6.91, 8.65], [5.44, 2.06, 0.54], [9.4, 8.92, 8.95], [9.07, 9.12, 3.65], [5.31, 3.08, 5.45], [7.03, 6.22, 5.36], [4.81, 5.74, 2.53], [9.83, 5.42, 2.69], [0.45, 0.93, 8.96], [7.97, 2.01, 3.18], [2.44, 0.29, 0.56], [6.36, 4.87, 10.77]]}}, "density": {"method": "The volume that VASP's r²SCAN+rVV10 gave after the learned potential's quench.", "known_error": "It was 4% from the measured density (root mean square) in 45 oxide glasses and dense films.", "g_per_cm3": 6.29}, "thermal_conductivity": {"method": "Calculated by the harmonic theory of Allen and Feldman, in r²SCAN+rVV10 without spin, by our plane-wave PAW DFT code. That relaxed the cell's atoms again at its volume, to 0.003 eV/Å, and found its force constants by perturbation theory, at 500 eV and Γ. They were interpolated to 4×4×4 wavevectors, with the long-ranged forces of the Born charges. A mode's diffusivity sums its couplings to the others by the heat flux, and we gave that sum's delta function a Gaussian's standard deviation of 1 meV, which is four spacings of the lower half of the modes. The modes have Bose–Einstein statistics, and the structure is frozen at every temperature. Anharmonicity, the long free paths of sound waves, any electrons' heat and a film's interfaces are left out.", "known_error": "It usually reads low, and it failed its check on films. For about 55 bulk oxide glasses at room temperature, it gave a median 0.8 of the measured value, and 0.65 to 1.1 for eight in ten. About a quarter of those were measured as diffusivities, which we multiplied by our own heat capacities. For 19 oxide and nitride films the median was 0.8 too, but that range was 0.5 to 1.6, and it predicted the changes between one laboratory's films no better than assuming none. In–Zn and In–Ga–Zn oxides read 0.45 to 0.75, and no oxide of Hf or Zr could be checked. Other temperatures are nearly unchecked, and the cold values can be much lower still, as Si₃N₄'s was at 100 K.", "at_300_k_w_per_m_k": 0.936, "along_x_y_and_z_at_300_k_w_per_m_k": [0.92, 0.973, 0.914], "by_temperature_w_per_m_k": {"100 K": 0.47, "150 K": 0.656, "200 K": 0.786, "250 K": 0.875, "300 K": 0.936, "400 K": 1.01, "500 K": 1.05, "600 K": 1.07}}, "dielectric_response": {"method": "Perturbation theory in r²SCAN+rVV10 by our DFT code, on a shifted 2×2×2 mesh, with the ions' part from the harmonic modes at Γ. One soft mode can dominate that part in a cell.", "known_error": "These weren't themselves checked against measurements. In 356 oxide cells both constants were a median 2% above those of a method in VASP, whose static constant erred by about 25% against measured oxides. That one was 1.6 to 1.8 times too high for five of nine films with much La or Zr, and only 0.4 to 0.6 of the four highest measured constants, those of Nb₂O₅, SrTa₂O₆, LaLuO₃ and a bismuth borate.", "electronic_dielectric_constant": 4.33, "static_dielectric_constant": 21.5, "mean_born_charges_e": {"Hf": 5.01, "O": -2.51, "Y": 3.84, "Zr": 4.92}}, "notes_on_the_results": {"remarks": ["2 of the 6 melts showed Bragg peaks at first, and ended amorphous only when cooled again, faster."]}, "run_times": ["r²SCAN+rVV10 relaxation, perturbation theory with a field and Allen–Feldman sums in our DFT code (103 atoms): 636 s on 16 vCPUs (AMD EPYC)."]}